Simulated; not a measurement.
{"series": "On amorphous Al₂O₃ with 7.2 F per nm², AlL₃ hands one L to one Al atom, and leaves with one of the surface's halogen atoms", "what_changes": "the ligand L", "about": "These values are gathered from the members' own records, and the series may have further members that aren't given here. A pair of members is compared in the methods that have both. The methods disagree on it if two put it in opposite orders, each by more than any stated margin, and it's otherwise too close to tell if one is within that margin. Signs are counted likewise. A percentage is null where the mean size is within the margin. Agreement between methods doesn't show that they're right.", "quantities": [{"quantity": "the barrier from the lowest earlier minimum on the surface to the saddle, in eV", "methods_and_checks": ["A model of a step in thermal atomic layer etching. Materials and reagents are varied systematically, so this pair needn't be a known or workable etch. A star marks what is bound to the surface. Each gas is the one written molecule, though some would condense or form dimers, as those of Al and Ga do strongly. Plane-wave PAW DFT on slabs in the DFT code, with no zero-point terms. A learned potential proposed the structures, r²SCAN+rVV10 converged them, and any other method is a single point on those. This sort missed our check against the temperatures at which chlorosilanes begin to exchange Cl for F on fluoride powders, which tests only an order. Over 14 cases, the path's highest point over the free reagent in r²SCAN+rVV10 put 16 of 22 like pairs (73%) in the measured order, where the mark was 75% and chance gives 50%. No other reagent or sort of surface was tested. Si(CH₃)₄, which doesn't react, lay above SiCl₄ on 5 of the 5 fluorides that have both values, where the mark was 5 of 6. No single step's measured barrier was found. RPBE has no dispersion term, so can put a state that dispersion binds, as it does a large adsorbed molecule, far too high. The methods' agreement is therefore also counted without it. A search with twice the effort and another seed led DFT to a highest saddle or a product over 0.1 eV lower in 8 of 28 repeated cases (by up to 1.19 eV), and to another sort of outcome in 3. On bare oxides alone, it found a lower one in 4 of 7. "], "members": [{"member": "CH₃", "note": "No reliable value was found."}, {"member": "Cl", "note": "F* + AlCl₃ → Cl* + AlFCl₂. Al goes to a terminal F that isn't bonded to that Al atom. In r²SCAN+rVV10 this path's own products lie 1.1 eV above the saddle. It's on the prepared surface, which can rebuild to a lower form. Its own record lists a doubt. It counts from the gas bound at another site.", "r²SCAN+rVV10": 0.87, "HSE06-D3(BJ)": 0.98, "rev-vdW-DF2": 0.84, "RPBE": 0.89, "ωB97M-V": 0.85}, {"member": "C₂H₅", "note": "F* + Al(C₂H₅)₃ → C₂H₅* + AlF(C₂H₅)₂. Al goes to a terminal F of the same Al atom. The Al–F bond is already made at the path's start, and its forming may have a barrier. The path starts after a move of one of the surface's F, whose barrier is unknown. In r²SCAN+rVV10 this path's own products lie 0.9 eV above the saddle. No path was converged up to one of its minima, so a higher saddle may lie there. It's on the prepared surface, which can rebuild to a lower form. Its own record lists a doubt.", "r²SCAN+rVV10": 0.59, "HSE06-D3(BJ)": 0.65, "rev-vdW-DF2": 0.65, "RPBE": 0.6, "ωB97M-V": 0.6}], "agreement": {"margin": 0.03, "all methods but RPBE": {"on_each_member's_sign": {"agree": 2, "disagree": 0}, "on_each_pair's_order": {"agree": 1, "disagree": 0}}, "all methods": {"on_each_member's_sign": {"agree": 2, "disagree": 0}, "on_each_pair's_order": {"agree": 1, "disagree": 0}}, "HSE06-D3(BJ) against r²SCAN+rVV10": {"on_each_member's_sign": {"agree": 2, "disagree": 0}, "on_each_pair's_order": {"agree": 1, "disagree": 0}, "mean_difference": 0.085, "mean_absolute_difference_as_percent_of_the_mean_size": 11.6, "mean_absolute_difference_in_changes_between_members_as_percent_of_their_mean_size": 17.9}, "rev-vdW-DF2 against r²SCAN+rVV10": {"on_each_member's_sign": {"agree": 2, "disagree": 0}, "on_each_pair's_order": {"agree": 1, "disagree": 0}, "mean_difference": 0.015, "mean_absolute_difference_as_percent_of_the_mean_size": 6.2, "mean_absolute_difference_in_changes_between_members_as_percent_of_their_mean_size": 32.1}, "ωB97M-V against r²SCAN+rVV10": {"on_each_member's_sign": {"agree": 2, "disagree": 0}, "on_each_pair's_order": {"agree": 1, "disagree": 0}, "mean_difference": -0.005, "mean_absolute_difference_as_percent_of_the_mean_size": 2.1, "mean_absolute_difference_in_changes_between_members_as_percent_of_their_mean_size": 10.7}, "RPBE against r²SCAN+rVV10": {"on_each_member's_sign": {"agree": 2, "disagree": 0}, "on_each_pair's_order": {"agree": 1, "disagree": 0}, "mean_difference": 0.015, "mean_absolute_difference_as_percent_of_the_mean_size": 2.1, "mean_absolute_difference_in_changes_between_members_as_percent_of_their_mean_size": 3.6}}}, {"quantity": "the largest rise on the whole way from the reactants to the products, any desorption included, in eV", "methods_and_checks": ["A model of a step in thermal atomic layer etching. Materials and reagents are varied systematically, so this pair needn't be a known or workable etch. A star marks what is bound to the surface. Each gas is the one written molecule, though some would condense or form dimers, as those of Al and Ga do strongly. Plane-wave PAW DFT on slabs in the DFT code, with no zero-point terms. A learned potential proposed the structures, r²SCAN+rVV10 converged them, and any other method is a single point on those. This sort missed our check against the temperatures at which chlorosilanes begin to exchange Cl for F on fluoride powders, which tests only an order. Over 14 cases, the path's highest point over the free reagent in r²SCAN+rVV10 put 16 of 22 like pairs (73%) in the measured order, where the mark was 75% and chance gives 50%. No other reagent or sort of surface was tested. Si(CH₃)₄, which doesn't react, lay above SiCl₄ on 5 of the 5 fluorides that have both values, where the mark was 5 of 6. No single step's measured barrier was found. RPBE has no dispersion term, so can put a state that dispersion binds, as it does a large adsorbed molecule, far too high. The methods' agreement is therefore also counted without it. A search with twice the effort and another seed led DFT to a highest saddle or a product over 0.1 eV lower in 8 of 28 repeated cases (by up to 1.19 eV), and to another sort of outcome in 3. On bare oxides alone, it found a lower one in 4 of 7. "], "members": [{"member": "CH₃", "note": "F* + Al(CH₃)₃ → CH₃* + AlF(CH₃)₂. Al goes to a terminal F of the same Al atom. Another pose relaxed to a reacted state, so there may be an easier way. The Al–F bond is already made at the path's start, and its forming may have a barrier. In r²SCAN+rVV10 this path's own products lie 0.7 eV above the saddle. It's on the prepared surface, which can rebuild to a lower form. In r²SCAN+rVV10 it is the leaving molecule's desorption (with any later settling of the surface), after the exchange, from the most strongly bound state that a separate search found, into which no path was calculated. Along the path alone it's 1.12 eV. Its own record lists a doubt.", "r²SCAN+rVV10": 2.05, "HSE06-D3(BJ)": 1.95, "rev-vdW-DF2": 1.64, "RPBE": 0.32, "ωB97M-V": 2.04}, {"member": "Cl", "note": "F* + AlCl₃ → Cl* + AlFCl₂. Al goes to a terminal F that isn't bonded to that Al atom. In r²SCAN+rVV10 this path's own products lie 1.1 eV above the saddle. It's on the prepared surface, which can rebuild to a lower form. Its own record lists a doubt. It counts from the gas bound at another site.", "r²SCAN+rVV10": 2.01, "HSE06-D3(BJ)": 2.03, "rev-vdW-DF2": 1.7, "RPBE": 0.99, "ωB97M-V": 1.95}, {"member": "C₂H₅", "note": "F* + Al(C₂H₅)₃ → C₂H₅* + AlF(C₂H₅)₂. Al goes to a terminal F of the same Al atom. The Al–F bond is already made at the path's start, and its forming may have a barrier. The path starts after a move of one of the surface's F, whose barrier is unknown. In r²SCAN+rVV10 this path's own products lie 0.9 eV above the saddle. No path was converged up to one of its minima, so a higher saddle may lie there. It's on the prepared surface, which can rebuild to a lower form. In r²SCAN+rVV10 it is the leaving molecule's desorption (with any later settling of the surface), after the exchange, from the most strongly bound state that a separate search found, into which no path was calculated. Along the path alone it's 1.51 eV. It runs up to products 0.1 eV above their lowest form. Its own record lists a doubt.", "r²SCAN+rVV10": 1.87, "HSE06-D3(BJ)": 1.86, "rev-vdW-DF2": 1.65, "RPBE": 0.9, "ωB97M-V": 1.82}], "agreement": {"margin": 0.03, "all methods but RPBE": {"on_each_member's_sign": {"agree": 3, "disagree": 0}, "on_each_pair's_order": {"agree": 1, "disagree": 1, "too_close_to_tell": 1}}, "all methods": {"on_each_member's_sign": {"agree": 3, "disagree": 0}, "on_each_pair's_order": {"agree": 1, "disagree": 2}}, "HSE06-D3(BJ) against r²SCAN+rVV10": {"on_each_member's_sign": {"agree": 3, "disagree": 0}, "on_each_pair's_order": {"agree": 2, "disagree": 1}, "mean_difference": -0.03, "mean_absolute_difference_as_percent_of_the_mean_size": 2.2, "mean_absolute_difference_in_changes_between_members_as_percent_of_their_mean_size": 66.7}, "rev-vdW-DF2 against r²SCAN+rVV10": {"on_each_member's_sign": {"agree": 3, "disagree": 0}, "on_each_pair's_order": {"agree": 1, "disagree": 1, "too_close_to_tell": 1}, "mean_difference": -0.313, "mean_absolute_difference_as_percent_of_the_mean_size": 15.9, "mean_absolute_difference_in_changes_between_members_as_percent_of_their_mean_size": 105.6}, "ωB97M-V against r²SCAN+rVV10": {"on_each_member's_sign": {"agree": 3, "disagree": 0}, "on_each_pair's_order": {"agree": 3, "disagree": 0}, "mean_difference": -0.04, "mean_absolute_difference_as_percent_of_the_mean_size": 2.0, "mean_absolute_difference_in_changes_between_members_as_percent_of_their_mean_size": 27.8}, "RPBE against r²SCAN+rVV10": {"on_each_member's_sign": {"agree": 3, "disagree": 0}, "on_each_pair's_order": {"agree": 1, "disagree": 2}, "mean_difference": -1.24, "mean_absolute_difference_as_percent_of_the_mean_size": 62.7, "mean_absolute_difference_in_changes_between_members_as_percent_of_their_mean_size": 422.2}}}, {"quantity": "the saddle's energy from the gas, in eV", "methods_and_checks": ["A model of a step in thermal atomic layer etching. Materials and reagents are varied systematically, so this pair needn't be a known or workable etch. A star marks what is bound to the surface. Each gas is the one written molecule, though some would condense or form dimers, as those of Al and Ga do strongly. Plane-wave PAW DFT on slabs in the DFT code, with no zero-point terms. A learned potential proposed the structures, r²SCAN+rVV10 converged them, and any other method is a single point on those. This sort missed our check against the temperatures at which chlorosilanes begin to exchange Cl for F on fluoride powders, which tests only an order. Over 14 cases, the path's highest point over the free reagent in r²SCAN+rVV10 put 16 of 22 like pairs (73%) in the measured order, where the mark was 75% and chance gives 50%. No other reagent or sort of surface was tested. Si(CH₃)₄, which doesn't react, lay above SiCl₄ on 5 of the 5 fluorides that have both values, where the mark was 5 of 6. No single step's measured barrier was found. RPBE has no dispersion term, so can put a state that dispersion binds, as it does a large adsorbed molecule, far too high. The methods' agreement is therefore also counted without it. A search with twice the effort and another seed led DFT to a highest saddle or a product over 0.1 eV lower in 8 of 28 repeated cases (by up to 1.19 eV), and to another sort of outcome in 3. On bare oxides alone, it found a lower one in 4 of 7. "], "members": [{"member": "CH₃", "note": "No reliable value was found."}, {"member": "Cl", "note": "F* + AlCl₃ → Cl* + AlFCl₂. Al goes to a terminal F that isn't bonded to that Al atom. In r²SCAN+rVV10 this path's own products lie 1.1 eV above the saddle. It's on the prepared surface, which can rebuild to a lower form. Its own record lists a doubt.", "r²SCAN+rVV10": -1.14, "HSE06-D3(BJ)": -1.09, "rev-vdW-DF2": -0.86, "RPBE": -0.03, "ωB97M-V": -1.12}, {"member": "C₂H₅", "note": "F* + Al(C₂H₅)₃ → C₂H₅* + AlF(C₂H₅)₂. Al goes to a terminal F of the same Al atom. The Al–F bond is already made at the path's start, and its forming may have a barrier. The path starts after a move of one of the surface's F, whose barrier is unknown. In r²SCAN+rVV10 this path's own products lie 0.9 eV above the saddle. No path was converged up to one of its minima, so a higher saddle may lie there. It's on the prepared surface, which can rebuild to a lower form. Its own record lists a doubt.", "r²SCAN+rVV10": -1.2, "HSE06-D3(BJ)": -1.23, "rev-vdW-DF2": -0.98, "RPBE": 0.06, "ωB97M-V": -1.18}], "agreement": {"margin": 0.03, "all methods but RPBE": {"on_each_member's_sign": {"agree": 2, "disagree": 0}, "on_each_pair's_order": {"agree": 1, "disagree": 0}}, "all methods": {"on_each_member's_sign": {"agree": 0, "disagree": 1, "too_close_to_tell": 1}, "on_each_pair's_order": {"agree": 0, "disagree": 1}}, "HSE06-D3(BJ) against r²SCAN+rVV10": {"on_each_member's_sign": {"agree": 2, "disagree": 0}, "on_each_pair's_order": {"agree": 1, "disagree": 0}, "mean_difference": 0.01, "mean_absolute_difference_as_percent_of_the_mean_size": 3.4, "mean_absolute_difference_in_changes_between_members_as_percent_of_their_mean_size": 133.3}, "rev-vdW-DF2 against r²SCAN+rVV10": {"on_each_member's_sign": {"agree": 2, "disagree": 0}, "on_each_pair's_order": {"agree": 1, "disagree": 0}, "mean_difference": 0.25, "mean_absolute_difference_as_percent_of_the_mean_size": 21.4, "mean_absolute_difference_in_changes_between_members_as_percent_of_their_mean_size": 100.0}, "ωB97M-V against r²SCAN+rVV10": {"on_each_member's_sign": {"agree": 2, "disagree": 0}, "on_each_pair's_order": {"agree": 1, "disagree": 0}, "mean_difference": 0.02, "mean_absolute_difference_as_percent_of_the_mean_size": 1.7, "mean_absolute_difference_in_changes_between_members_as_percent_of_their_mean_size": 0.0}, "RPBE against r²SCAN+rVV10": {"on_each_member's_sign": {"agree": 0, "disagree": 1, "too_close_to_tell": 1}, "on_each_pair's_order": {"agree": 0, "disagree": 1}, "mean_difference": 1.19, "mean_absolute_difference_as_percent_of_the_mean_size": 101.3, "mean_absolute_difference_in_changes_between_members_as_percent_of_their_mean_size": 250.0}}}, {"quantity": "the adsorption energy, in eV", "methods_and_checks": ["A model of a step in thermal atomic layer etching. Materials and reagents are varied systematically, so this pair needn't be a known or workable etch. A star marks what is bound to the surface. Each gas is the one written molecule, though some would condense or form dimers, as those of Al and Ga do strongly. Plane-wave PAW DFT on slabs in the DFT code, with no zero-point terms. A learned potential proposed the structures, r²SCAN+rVV10 converged them, and any other method is a single point on those. This sort missed our check against the temperatures at which chlorosilanes begin to exchange Cl for F on fluoride powders, which tests only an order. Over 14 cases, the path's highest point over the free reagent in r²SCAN+rVV10 put 16 of 22 like pairs (73%) in the measured order, where the mark was 75% and chance gives 50%. No other reagent or sort of surface was tested. Si(CH₃)₄, which doesn't react, lay above SiCl₄ on 5 of the 5 fluorides that have both values, where the mark was 5 of 6. No single step's measured barrier was found. RPBE has no dispersion term, so can put a state that dispersion binds, as it does a large adsorbed molecule, far too high. The methods' agreement is therefore also counted without it. A search with twice the effort and another seed led DFT to a highest saddle or a product over 0.1 eV lower in 8 of 28 repeated cases (by up to 1.19 eV), and to another sort of outcome in 3. On bare oxides alone, it found a lower one in 4 of 7. "], "members": [{"member": "CH₃", "note": "F* + Al(CH₃)₃ → CH₃* + AlF(CH₃)₂. The gas is bound as an adduct, by its Al to the surface's F. A ligand has all but passed to the surface. It's on the prepared surface, which can rebuild to a lower form. Its own record lists a doubt.", "r²SCAN+rVV10": -1.59, "HSE06-D3(BJ)": -1.65, "rev-vdW-DF2": -1.46, "RPBE": -0.84, "ωB97M-V": -1.54}, {"member": "Cl", "note": "F* + AlCl₃ → Cl* + AlFCl₂. The gas is bound as an adduct, by its Al to the surface's F. It's on the prepared surface, which can rebuild to a lower form. Its own record lists a doubt.", "r²SCAN+rVV10": -2.01, "HSE06-D3(BJ)": -2.06, "rev-vdW-DF2": -1.7, "RPBE": -0.92, "ωB97M-V": -1.97}, {"member": "C₂H₅", "note": "F* + Al(C₂H₅)₃ → C₂H₅* + AlF(C₂H₅)₂. The gas is bound as an adduct, by its Al to the surface's F. It's on the prepared surface, which can rebuild to a lower form. Its own record lists a doubt.", "r²SCAN+rVV10": -1.8, "HSE06-D3(BJ)": -1.88, "rev-vdW-DF2": -1.63, "RPBE": -0.54, "ωB97M-V": -1.78}], "agreement": {"margin": 0.03, "all methods but RPBE": {"on_each_member's_sign": {"agree": 3, "disagree": 0}, "on_each_pair's_order": {"agree": 3, "disagree": 0}}, "all methods": {"on_each_member's_sign": {"agree": 3, "disagree": 0}, "on_each_pair's_order": {"agree": 2, "disagree": 1}}, "HSE06-D3(BJ) against r²SCAN+rVV10": {"on_each_member's_sign": {"agree": 3, "disagree": 0}, "on_each_pair's_order": {"agree": 3, "disagree": 0}, "mean_difference": -0.0633, "mean_absolute_difference_as_percent_of_the_mean_size": 3.5, "mean_absolute_difference_in_changes_between_members_as_percent_of_their_mean_size": 7.1}, "rev-vdW-DF2 against r²SCAN+rVV10": {"on_each_member's_sign": {"agree": 3, "disagree": 0}, "on_each_pair's_order": {"agree": 3, "disagree": 0}, "mean_difference": 0.203, "mean_absolute_difference_as_percent_of_the_mean_size": 11.3, "mean_absolute_difference_in_changes_between_members_as_percent_of_their_mean_size": 42.9}, "ωB97M-V against r²SCAN+rVV10": {"on_each_member's_sign": {"agree": 3, "disagree": 0}, "on_each_pair's_order": {"agree": 3, "disagree": 0}, "mean_difference": 0.0367, "mean_absolute_difference_as_percent_of_the_mean_size": 2.0, "mean_absolute_difference_in_changes_between_members_as_percent_of_their_mean_size": 7.1}, "RPBE against r²SCAN+rVV10": {"on_each_member's_sign": {"agree": 3, "disagree": 0}, "on_each_pair's_order": {"agree": 2, "disagree": 1}, "mean_difference": 1.03, "mean_absolute_difference_as_percent_of_the_mean_size": 57.4, "mean_absolute_difference_in_changes_between_members_as_percent_of_their_mean_size": 121.4}}}, {"quantity": "the reaction energy, in eV", "methods_and_checks": ["A model of a step in thermal atomic layer etching. Materials and reagents are varied systematically, so this pair needn't be a known or workable etch. A star marks what is bound to the surface. Each gas is the one written molecule, though some would condense or form dimers, as those of Al and Ga do strongly. Plane-wave PAW DFT on slabs in the DFT code, with no zero-point terms. A learned potential proposed the structures, r²SCAN+rVV10 converged them, and any other method is a single point on those. This sort missed our check against the temperatures at which chlorosilanes begin to exchange Cl for F on fluoride powders, which tests only an order. Over 14 cases, the path's highest point over the free reagent in r²SCAN+rVV10 put 16 of 22 like pairs (73%) in the measured order, where the mark was 75% and chance gives 50%. No other reagent or sort of surface was tested. Si(CH₃)₄, which doesn't react, lay above SiCl₄ on 5 of the 5 fluorides that have both values, where the mark was 5 of 6. No single step's measured barrier was found. RPBE has no dispersion term, so can put a state that dispersion binds, as it does a large adsorbed molecule, far too high. The methods' agreement is therefore also counted without it. A search with twice the effort and another seed led DFT to a highest saddle or a product over 0.1 eV lower in 8 of 28 repeated cases (by up to 1.19 eV), and to another sort of outcome in 3. On bare oxides alone, it found a lower one in 4 of 7. "], "members": [{"member": "CH₃", "note": "F* + Al(CH₃)₃ → CH₃* + AlF(CH₃)₂. It's on the prepared surface, which can rebuild to a lower form. The surface after is in the lowest form that was found with the ligand on that atom, and not the path's own. In that form the metal atom has moved by 2.9 Å, and the value includes that. Its own record lists a doubt.", "r²SCAN+rVV10": -0.35, "rev-vdW-DF2": -0.55, "RPBE": -0.69, "HSE06-D3(BJ)": -0.33, "ωB97M-V": -0.49}, {"member": "Cl", "note": "F* + AlCl₃ → Cl* + AlFCl₂. It's on the prepared surface, which can rebuild to a lower form. Its own record lists a doubt.", "r²SCAN+rVV10": 0.0, "HSE06-D3(BJ)": -0.03, "rev-vdW-DF2": 0.0, "RPBE": 0.07, "ωB97M-V": -0.02}, {"member": "C₂H₅", "note": "F* + Al(C₂H₅)₃ → C₂H₅* + AlF(C₂H₅)₂. It's on the prepared surface, which can rebuild to a lower form. The surface after is in the lowest form that was found with the ligand on that atom, and not the path's own. In that form the metal atom has moved by 2.9 Å, and the value includes that. Its own record lists a doubt.", "r²SCAN+rVV10": -0.4, "rev-vdW-DF2": -0.61, "RPBE": -0.65, "HSE06-D3(BJ)": -0.42, "ωB97M-V": -0.55}], "agreement": {"margin": 0.03, "all methods but RPBE": {"on_each_member's_sign": {"agree": 2, "disagree": 0, "too_close_to_tell": 1}, "on_each_pair's_order": {"agree": 3, "disagree": 0}}, "all methods": {"on_each_member's_sign": {"agree": 2, "disagree": 0, "too_close_to_tell": 1}, "on_each_pair's_order": {"agree": 2, "disagree": 1}}, "rev-vdW-DF2 against r²SCAN+rVV10": {"on_each_member's_sign": {"agree": 2, "disagree": 0, "too_close_to_tell": 1}, "on_each_pair's_order": {"agree": 3, "disagree": 0}, "mean_difference": -0.137, "mean_absolute_difference_as_percent_of_the_mean_size": 54.7, "mean_absolute_difference_in_changes_between_members_as_percent_of_their_mean_size": 52.5}, "HSE06-D3(BJ) against r²SCAN+rVV10": {"on_each_member's_sign": {"agree": 2, "disagree": 0, "too_close_to_tell": 1}, "on_each_pair's_order": {"agree": 3, "disagree": 0}, "mean_difference": -0.01, "mean_absolute_difference_as_percent_of_the_mean_size": 9.3, "mean_absolute_difference_in_changes_between_members_as_percent_of_their_mean_size": 12.5}, "ωB97M-V against r²SCAN+rVV10": {"on_each_member's_sign": {"agree": 2, "disagree": 0, "too_close_to_tell": 1}, "on_each_pair's_order": {"agree": 3, "disagree": 0}, "mean_difference": -0.103, "mean_absolute_difference_as_percent_of_the_mean_size": 41.3, "mean_absolute_difference_in_changes_between_members_as_percent_of_their_mean_size": 32.5}, "RPBE against r²SCAN+rVV10": {"on_each_member's_sign": {"agree": 2, "disagree": 0, "too_close_to_tell": 1}, "on_each_pair's_order": {"agree": 2, "disagree": 1}, "mean_difference": -0.173, "mean_absolute_difference_as_percent_of_the_mean_size": 88.0, "mean_absolute_difference_in_changes_between_members_as_percent_of_their_mean_size": 102.5}}}]}